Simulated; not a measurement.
{"formula": "Bi2(SO4)3", "space_group": "C2/c", "property": "Bader charges", "method": {"name": "r²SCAN, with Bader's analysis of the density", "program": "our DFT code", "known_error": "In our tests on over 100 crystals, our DFT code's and VASP's mean charges of an element differed by 0.01 e in the median, and by about 0.3 e at most, in perchlorates, where our DFT code's match a calculation with all the electrons."}, "notes": ["A Bader charge is not an oxidation state: in a salt it's usually smaller, and in an alloy it also counts how the atoms share the space.", "Our own script averages the atoms' charges, and gives any maximum of the density on a bond between two like atoms of a non-metal or metalloid to those atoms.", "The values leave out spin–orbit coupling.", "The remaining notes are on the crystal's structure and ground state.", "A crystal with this formula and space group has been made, but this one began from another, predicted structure, and needn't have the same arrangement of atoms.", "With spin–orbit coupling a gap in r²SCAN is usually too narrow, so it needn't be nearer the real one than the gap without."], "caution": "The crystal's structure or ground state is in some doubt; see the notes after the results.", "structure": {"cell": {"a": 15.853, "b": 9.142, "c": 8.698, "beta": 125.31}, "sites": [["Bi", "8f", 0.1162, 0.2584, 0.0415], ["S", "4e", 0, 0.4146, 0.25], ["S", "8f", 0.1555, 0.1113, 0.7481], ["O", "8f", 0.0692, 0.2155, 0.6932], ["O", "8f", 0.0711, 0.319, 0.2367], ["O", "8f", 0.0615, 0.4956, 0.9214], ["O", "8f", 0.1108, 0.0291, 0.1541], ["O", "8f", 0.2213, 0.1726, 0.6934], ["O", "8f", 0.2182, 0.0982, 0.9557]], "relaxed_in": "r²SCAN", "starting_structure": "a calculated one from the Materials Project"}, "values": {"mean_charges_e": {"Bi": 2.23, "S": 4.09, "O": -1.39}, "mean_basin_volumes_Å3": {"Bi": 17.1, "S": 3.6, "O": 16.5}}, "ground_state": {"method": "r²SCAN", "program": "our DFT code", "energy_above_hull_meV_per_atom": 24, "magnetic_order": "none"}, "notes_on_the_results": {"notes": ["The basins leave out 5% of the cell, where the density is under 0.001 electrons per bohr³.", "The remaining notes are on the crystal's structure and ground state.", "The crystal's relaxation moved far from the starting structure.", "The crystal lies 24 meV per atom above another structure of this formula, one from the Materials Project in space group C2/c too but with its atoms arranged differently.", "Without spin–orbit coupling, a wide gap in r²SCAN of an oxide of Bi is typically within about 10% of the measured edge of absorption."]}, "run_times": {"this_property": ["Our DFT code, r²SCAN single point with Bader charges (34 atoms, 72 k-points): 24 s on 16 vCPUs (AMD EPYC)."]}}